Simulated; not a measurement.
{"formula": "V3Mn2Ga2", "space_group": "R-3m", "property": "Bader charges", "method": {"name": "r²SCAN, with Bader's analysis of the density", "program": "our DFT code", "known_error": "In our tests on over 100 crystals, our DFT code's and VASP's mean charges of an element differed by 0.01 e in the median, and by about 0.3 e at most, in perchlorates, where our DFT code's match a calculation with all the electrons."}, "notes": ["Sites are numbered by element in the order of the structure's list, and are given only where an element's atoms differ by 0.05 e or more.", "A Bader charge is not an oxidation state: in a salt it's usually smaller, and in an alloy it also counts how the atoms share the space.", "Our own script averages the atoms' charges, and gives any maximum of the density on a bond between two like atoms of a non-metal or metalloid to those atoms.", "Electrons between the atoms, as in an electride, count as an atom's unless the density has a maximum there.", "The remaining notes are on the crystal's structure and ground state.", "r²SCAN can give a metal moments that are too large, or that the real one lacks, and can choose the wrong order.", "r²SCAN's large moments on V made several metals' volumes over 5% too large in our tests."], "values": {"mean_charges_e": {"V": 0.5, "Mn": -0.17, "Ga": -0.58}, "charges_of_unlike_sites_e": {"V1": 0.55, "V2": 0.47}, "mean_basin_volumes_Å3": {"V": 12.0, "Mn": 13.7, "Ga": 15.7}}, "structure": {"cell": {"a": 4.249, "c": 18.186}, "sites": [["V", "3a", 0, 0, 0], ["V", "6c", 0, 0, 0.1476], ["Mn", "6c", 0, 0, 0.2846], ["Ga", "6c", 0, 0, 0.4266]], "relaxed_in": "r²SCAN", "starting_structure": "a calculated one from the Alexandria database"}, "ground_state": {"method": "r²SCAN", "program": "our DFT code", "energy_above_hull_meV_per_atom": 32, "magnetic_order": "antiferromagnetic"}, "run_times": {"this_property": ["Our DFT code, r²SCAN single point with Bader charges (14 atoms, 578 k-points, spin-polarised): 37 s on 16 vCPUs (AMD EPYC)."]}}